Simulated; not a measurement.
{"formula": "MnAu4Sn", "space_group": "P4/mmm", "property": "magnetic ground state among collinear orders", "method": {"name": "r²SCAN", "program": "dft", "known_error": "On metals of V to Ni other than oxides and halides in our tests, it told rightly whether a magnet has a net moment or is an antiferromagnet in 82 of 96, made strong magnets' net moments 14% too large on average, and gave moments to 13 of 22 that have no magnetic order. Its competing phases and elements may have used any of our builds. Put on one zero, their energies agreed within 0.13 meV per atom in nine of ten, but about one magnetic run in fifty ended in another state."}, "notes": ["The moments are spins alone, and a site's is that within a sphere whose radius is about 0.4 of its atom's shortest bond.", "A label such as Au2 counts that element's sites, in the structure's order.", "The values with spin–orbit coupling rest on a further run, with no atom moved and the spins started along c. All the others leave it out.", "Plain r²SCAN's moments in the antiferromagnetic metals that we tested were about right where the measured ones are large, but 1 to 2 μB too high where those are about 2 μB or less. Plain r²SCAN also gives moments, small or large, to many metals that have no magnetic order."], "caution": "Some of these results are doubtful; see the notes after them.", "values": {"magnetic_order": "antiferromagnetic", "kind_of_order_is_decided_in_this_method": true, "net_moment_μB_per_formula_unit": 0.0, "site_moments_μB": {"Mn": [4.27, -4.27], "Au2": [0.05, -0.05]}, "with_spin_orbit": {"sizes_of_spin_moments_μB": {"Mn": 4.26}}, "without_it_on_the_same_k_points": {"sizes_of_spin_moments_μB": {"Mn": 4.27}}, "list_of_orders": [{"order": "the ground state's order (spins opposed in none of the Mn–Mn pairs at 3.57 Å, none at 5.05 Å and all at 8.69 Å)", "energy_meV_per_magnetic_atom": -8.5}, {"order": "spins opposed in none of the Mn–Mn pairs at 3.57 Å, none at 5.05 Å and half at 8.69 Å", "energy_meV_per_magnetic_atom": -6.7}, {"order": "parallel spins", "energy_meV_per_magnetic_atom": 0}, {"order": "spins opposed in all of the Mn–Mn pairs at 3.57 Å, none at 5.05 Å and all at 8.69 Å", "energy_meV_per_magnetic_atom": 47}]}, "structure": {"cell": {"a": 3.591, "c": 8.58}, "sites": [["Mn", "1a", 0, 0, 0], ["Au", "2g", 0, 0, 0.3228], ["Au", "2h", 0.5, 0.5, 0.1583], ["Sn", "1d", 0.5, 0.5, 0.5]], "relaxed_in": "r²SCAN", "starting_structure": "a calculated one from the Alexandria database"}, "ground_state": {"method": "r²SCAN", "program": "dft", "energy_above_hull_meV_per_atom": 59}, "notes_on_the_results": {"notes": ["By their coarse meshes of k-points, the list's energies can be several meV off.", "Spins are parallel out to 8.03 Å, and opposed in all of the Mn–Mn pairs at 8.58 Å and in all at 9.30 Å. The spins form alternating (001) layers, 8.6 Å apart.", "This is the lowest state found from eight collinear starts. The list's distances and energies, per Mn, are from rougher runs with fewer k-points, on the structure relaxed from parallel spins. With the two compared states relaxed and with the full k-points, this state lies 15.6 meV per Mn below parallel spins. The list leaves out further states, from +49 up."]}}